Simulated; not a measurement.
{"formula": "MgNi4CoO8", "space_group": "P-1", "property": "effective masses", "method": {"name": "r²SCAN+U without spin–orbit coupling or phonons, as the bare bands' conductivity masses, averaged over each edge's carriers at 300 K", "program": "The DFT code and BoltzTraP2 26.3.1", "known_error": "We have no test on magnets, whose masses depend strongly on the functional and the U."}, "notes": ["A carrier's mass is the harmonic mean over directions.", "The distance to the next band is the least at one k-point, among the states within 0.1 eV of the edge.", "A density-of-states mass is that of one band with both spins which would hold as many carriers.", "The moments are held in their order, which a real crystal may have lost at 300 K. Another order, even of nearly the same energy, can halve or double a heavy mass.", "These masses can depend strongly on the U, and with the same U two codes differed by a quarter in one of our tests. Real carriers in such a crystal may hop as small polarons, which are left out.", "Coordinates of k are in the reciprocal axes of the conventional cell.", "The remaining notes are on the crystal's structure and ground state.", "In our tests on oxides, the gap in r²SCAN with a U missed measured ones by 0.5 eV on average, and was about as often too wide as too narrow.", "r²SCAN+U can choose the wrong magnetic order, or give one to a crystal that really has none."], "caution": "Some of these results are doubtful; see the notes after them.", "values": {"electron_mass_mₑ": 0.91, "electron_masses_by_direction_mₑ": {"at 3° from [01−1]": 0.75, "at 20° from [111]": 0.99, "at 20° from a": 1.0}, "electron_density_of_states_mass_mₑ": 0.55, "effective_density_of_conduction_states_at_300_K_per_cm3": 1e+19, "conduction_bottom_at": "zone-boundary point k = (0, 0.5, −0.5)", "distance_to_the_next_conduction_band_of_its_spin_eV": 0.43, "distance_to_the_conduction_bottom_of_the_other_spin_eV": 0.17, "hole_mass_mₑ": 2.0, "hole_masses_by_direction_mₑ": {"at 18° from b": 1.0, "at 14° from a": 2.9, "at 9° from the normal to the ab plane": 4.9}, "hole_density_of_states_mass_mₑ": 1.4, "effective_density_of_valence_states_at_300_K_per_cm3": 4.4e+19, "valence_top_at": "Γ", "distance_to_the_next_valence_band_of_its_spin_eV": 0.17, "distance_to_the_valence_top_of_the_other_spin_eV": 0.12}, "structure": {"cell": {"a": 5.733, "b": 5.815, "c": 5.828, "alpha": 89.69, "beta": 119.52, "gamma": 119.59}, "sites": [["Mg", "1a", 0, 0, 0], ["Ni", "1d", 0.5, 0, 0], ["Ni", "1f", 0.5, 0, 0.5], ["Ni", "1g", 0, 0.5, 0.5], ["Ni", "1h", 0.5, 0.5, 0.5], ["Co", "1b", 0, 0, 0.5], ["O", "2i", 0.0009, 0.7749, 0.7273], ["O", "2i", 0.0441, 0.7941, 0.2951], ["O", "2i", 0.4634, 0.2097, 0.7086], ["O", "2i", 0.5011, 0.2276, 0.2726]], "relaxed_in": "r²SCAN+U (U = 2.4 eV on Ni and 2.3 eV on Co)", "starting_structure": "a calculated one from the Materials Project"}, "ground_state": {"method": "r²SCAN+U", "program": "dft", "energy_above_hull_meV_per_atom": 30, "magnetic_order": "ferrimagnetic"}, "notes_on_the_results": {"notes": ["The gap of these bands, 1.07 eV, is well under HSE06's, 2.13, but HSE06 can overstate the gaps of such compounds, so either may be the nearer.", "The remaining notes are on the crystal's structure and ground state.", "Learned potentials relaxed some other structures of this formula and put them higher, and DFT didn't calculate them, so one may still be lower."]}, "run_times": {"this_property": ["r²SCAN+U single point with band energies, 5 runs (14 atoms, 7×7×7 k-mesh, spin-polarised): from 32 s (bands at 172 k-points) to 42 s (bands at 265 k-points) on 16 vCPUs (AMD EPYC), summing to 3.2 min.", "BoltzTraP2, band interpolation and Boltzmann transport (14 atoms, 9 bands, 688 irreducible k-points): 16 s on 4 vCPUs (AMD EPYC).", "Together these used 52 vCPU-minutes."]}}